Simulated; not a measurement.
{"formula": "Zr4CoPdAs2", "space_group": "Pm", "property": "relaxed structure and formation energy", "method": {"name": "r²SCAN", "program": "dft", "known_error": "On magnetic metals in our tests, it missed measured formation enthalpies by 0.08 eV per atom and volumes by 2% on average. Its competing phases and elements may have used any of our builds. Put on one zero, their energies agreed within 0.13 meV per atom in nine of ten, but about one magnetic run in fifty ended in another state."}, "notes": ["A learned potential took the relaxation's first steps, and DFT finished it. No distortion of lower symmetry was looked for, except any that an order of spins or orbitals brings, so the crystal may be unstable against one.", "The hull is built from a list of measured and predicted phases of these elements, in the same method. Most of those were relaxed by a learned potential and then loosely by DFT, which in a few left the potential's cell as it was.", "In our tests the cohesive energies of 22 transition metals missed by 0.4 eV per atom on average, and a compound carries its elements' errors in proportion.", "The states at the Fermi level are averaged over about 0.1 eV.", "A label such as Zr1 counts that element's sites, in the structure's order.", "Our list of phases has no other structure of this formula, so none was compared.", "r²SCAN puts the magnetic metals Cr, Fe and Co too low in energy beside many of their compounds, so one that has been made can seem unstable, most of all where that element is among its competing phases. In our tests, the formation energies of CoSb, Co₂P, Zr₂Co, HfCo₂, FeGe, FeSi and Cr₃Si lay about 0.1 to 0.2 eV per atom above measured ones, but those of Pt's alloys with Cr or Fe (CrPt₃, FePt, FePt₃ and Fe₃Pt) lay about as far below."], "caution": "Some of these results are doubtful; see the notes after them.", "structure": {"cell": {"a": 5.393, "b": 3.778, "c": 7.71, "beta": 110.09}, "sites": [["Zr", "1a", 0, 0, 0], ["Zr", "1a", 0.4788, 0, 0.5093], ["Zr", "1b", 0.0696, 0.5, 0.6628], ["Zr", "1b", 0.5485, 0.5, 0.1342], ["Co", "1a", 0.4024, 0, 0.8767], ["Pd", "1b", 0.1411, 0.5, 0.2812], ["As", "1a", 0.8907, 0, 0.3775], ["As", "1b", 0.6352, 0.5, 0.7875]], "relaxed_in": "r²SCAN", "before_relaxation": {"source": "a calculated one from the Open Quantum Materials Database", "space_group": "Pm", "cell": {"a": 5.402, "b": 3.805, "c": 7.692, "beta": 110.4}, "sites": [["Zr", "1a", 0, 0, 0], ["Zr", "1a", 0.4819, 0, 0.5133], ["Zr", "1b", 0.0666, 0.5, 0.668], ["Zr", "1b", 0.5437, 0.5, 0.135], ["Co", "1a", 0.4087, 0, 0.8818], ["Pd", "1b", 0.1379, 0.5, 0.2837], ["As", "1a", 0.8917, 0, 0.3804], ["As", "1b", 0.6323, 0.5, 0.7908]]}}, "values": {"formation_energy_eV_per_atom": -0.887, "energy_above_hull_meV_per_atom": 62, "cohesive_energy_eV_per_atom": 5.55, "band_gap_eV": 0.0, "states_at_fermi_level_per_eV_per_atom": 0.54, "unenhanced_sommerfeld_coefficient_mJ_per_K2_per_mol_of_atoms": 1.28, "density_g_per_cm3": 7.66, "volume_Å3_per_atom": 18.44, "magnetic_order": "antiferromagnetic", "kind_of_order_is_decided_in_this_method": true, "net_moment_μB_per_formula_unit": 0.0, "dimensions_of_bonding": 3, "is_polar": true, "nearest_neighbours_Å": {"Co–As": 2.49, "Pd–As": 2.57, "Zr–Co": 2.65, "Zr–As": 2.74}, "neighbours": {"Zr1": "2 Co at 2.65 and 3.03 Å, 2 Pd at 2.78 Å, 3 As (2 at 2.81 and 1 at 3.16 Å) and 6 Zr (2 at 3.34, 2 at 3.36 and 2 at 3.51 Å)", "Zr2": "4 As (1 at 2.74, 2 at 2.76 and 1 at 2.98 Å), 2 Pd at 2.79 Å, 1 Co at 3.00 Å and 10 Zr at 3.41 to 3.89 Å", "Zr3": "2 Co at 2.73 Å, 4 As (2 at 2.81, 1 at 2.82 and 1 at 2.87 Å), 1 Pd at 3.10 Å and 6 Zr (2 at 3.34, 2 at 3.41 and 2 at 3.54 Å)", "Zr4": "2 Co at 2.66 Å, 2 Pd at 2.80 and 3.00 Å, 3 As (2 at 2.85 and 1 at 2.87 Å) and 7 Zr at 3.36 to 3.67 Å", "Co": "2 As at 2.49 Å and 7 Zr at 2.65 to 3.03 Å", "Pd": "2 As at 2.57 Å and 7 Zr at 2.78 to 3.10 Å", "As1": "2 Pd at 2.57 Å and 7 Zr at 2.74 to 3.16 Å", "As2": "2 Co at 2.49 Å (99° apart) and 7 Zr at 2.76 to 2.87 Å"}, "shortest_distances_of_other_pairs_Å": {"Co–Co": 3.78, "Pd–Pd": 3.78}, "lowest_mixture_of_other_formulas": [{"formula": "Zr3As2", "space_group": "Pnma", "share_of_atoms": 0.625, "formation_energy_eV_per_atom": -1.201, "structure_is_from": "the Materials Project"}, {"formula": "ZrPd3", "space_group": "P6_3/mmc", "share_of_atoms": 0.167, "formation_energy_eV_per_atom": -0.847, "structure_is_from": "the Materials Project"}, {"formula": "ZrCo", "space_group": "Pm-3m", "share_of_atoms": 0.137, "formation_energy_eV_per_atom": -0.318, "structure_is_from": "the Materials Project"}, {"formula": "Zr6Co23", "space_group": "Fm-3m", "share_of_atoms": 0.071, "formation_energy_eV_per_atom": -0.195, "structure_is_from": "the Materials Project"}], "energy_above_that_mixture_meV_per_atom": 62}, "notes_on_the_results": {"notes": ["Through their 3 As, Zr1 and Zr4 each share edges with 3 Zr, and corners with 12 Zr (Zr–As–Zr 73 to 159°). Through their 4 As, Zr2 and Zr3 each share edges with 5 Zr, and corners with 14 Zr (Zr–As–Zr 73 to 159°). That count leaves out Co and Pd.", "The formation energy is relative to ω-Zr (lower in r²SCAN than its usual form), ferromagnetic fcc Co (lower in r²SCAN than its usual form), fcc Pd (ferromagnetic in r²SCAN, unlike the real metal; the moments lower that metal by about 10 meV per Pd atom) and black As (not its usual form).", "Only some starts reach its moments, and DFT often gives such a metal moments that the real one lacks, so this one's may not be real."]}, "run_times": {"relaxation_and_ground_state": ["The learned potential PET-OMat, first guess at the structure, which DFT may not use (8 atoms): 8 s on 4 vCPUs (AMD EPYC).", "r²SCAN single point, 12 runs (8 atoms): from 25 s (252 k-points, light settings) to 86 s (240 k-points, spin-polarised, light settings) on 4 vCPUs (Intel Xeon), summing to 8.2 min.", "r²SCAN single point, 10 runs: from 10 s (8 atoms, 630 k-points) to 2.4 min (16 atoms, 120 k-points, spin-polarised, light settings) on 16 vCPUs, summing to 8.1 min.", "r²SCAN relaxation, 5 runs (spin-polarised): from 28 s (8 atoms, 270 k-points, 6 steps) to 78 s (8 atoms, 270 k-points, 7 steps) on 16 vCPUs, summing to 3.9 min.", "r²SCAN single point with band energies (16 atoms, 384 k-points, bands at 224 k-points, spin-polarised): 2.6 min on 16 vCPUs (AMD EPYC).", "Together these used 4.5 vCPU-hours."]}}